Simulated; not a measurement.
{"formula": "TiTa2", "space_group": "P4_2/mnm", "property": "relaxed structure and formation energy", "method": {"name": "r²SCAN", "program": "dft", "known_error": "On alloys and other crystals with few anions or none in our tests, it missed measured formation enthalpies by 0.05 eV per atom and volumes by 1.5% on average. Its competing phases and elements may have used any of our builds. Put on one zero, their energies agreed within 0.13 meV per atom in nine of ten, but about one magnetic run in fifty ended in another state."}, "notes": ["A learned potential took the relaxation's first steps, and DFT finished it. No distortion of lower symmetry was looked for, except any that an order of spins or orbitals brings, so the crystal may be unstable against one.", "The values with spin–orbit coupling rest on a further run, with no atom moved. All the others leave it out.", "The hull is built from a list of measured and predicted phases of these elements, in the same method. Most of those were relaxed by a learned potential and then loosely by DFT, which in a few left the potential's cell as it was.", "In our tests the cohesive energies of 22 transition metals missed by 0.4 eV per atom on average, and a compound carries its elements' errors in proportion.", "The states at the Fermi level are averaged over about 0.1 eV.", "A label such as Ti1 counts that element's sites, in the structure's order.", "The formation energy is relative to ω-Ti (lower in r²SCAN than its usual form) and bcc Ta.", "Our list of phases has no other structure of this formula, so none was compared."], "structure": {"cell": {"a": 10.139, "c": 5.173}, "sites": [["Ti", "2a", 0, 0, 0], ["Ti", "8i", 0.0683, 0.7393, 0], ["Ta", "4f", 0.3954, 0.3954, 0], ["Ta", "8i", 0.1276, 0.4646, 0], ["Ta", "8j", 0.1792, 0.1792, 0.2513]], "relaxed_in": "r²SCAN", "before_relaxation": {"source": "a calculated one from the Open Quantum Materials Database", "space_group": "P4_2/mnm", "cell": {"a": 10.111, "c": 5.221}, "sites": [["Ti", "2a", 0, 0, 0], ["Ti", "8i", 0.0677, 0.7401, 0], ["Ta", "4f", 0.3959, 0.3959, 0], ["Ta", "8i", 0.1284, 0.4649, 0], ["Ta", "8j", 0.1803, 0.1803, 0.2508]]}}, "values": {"formation_energy_eV_per_atom": 0.043, "energy_above_hull_meV_per_atom": 49, "cohesive_energy_eV_per_atom": 6.82, "band_gap_eV": 0.0, "states_at_fermi_level_per_eV_per_atom": 1.06, "unenhanced_sommerfeld_coefficient_mJ_per_K2_per_mol_of_atoms": 2.51, "density_g_per_cm3": 12.8, "volume_Å3_per_atom": 17.73, "magnetic_order": "none", "formation_energy_with_spin_orbit_eV_per_atom": 0.037, "band_gap_with_spin_orbit_eV": 0.0, "states_at_fermi_level_with_spin_orbit_per_eV_per_atom": 0.99, "dimensions_of_bonding": 3, "is_polar": false, "nearest_neighbours_Å": {"Ta–Ta": 2.57, "Ti–Ti": 2.73}, "neighbours": {"Ti1": "4 Ti at 2.73 Å and 8 Ta (4 at 2.88 and 4 at 2.99 Å) [icosahedron]", "Ti2": "2 Ti at 2.73 and 2.76 Å and 10 Ta at 2.84 to 3.05 Å [icosahedron]", "Ta1": "9 Ta at 2.80 to 3.36 Å and 6 Ti (2 at 2.99 and 4 at 3.05 Å)", "Ta2": "10 Ta (2 at 2.69 to 2.80 and 8 at 3.20 to 3.22 Å) and 4 Ti (2 at 2.84, 1 at 2.85 and 1 at 2.87 Å)", "Ta3": "9 Ta (2 at 2.57 to 2.60 and 7 at 3.20 to 3.36 Å) and 5 Ti (1 at 2.88, 2 at 2.93 and 2 at 2.94 Å)"}, "lowest_mixture_of_other_formulas": [{"formula": "Ta", "space_group": "P-42_1m", "share_of_atoms": 0.667, "formation_energy_eV_per_atom": -0.01, "lies_below_the_elements_reference": true, "structure_is_from": "the Materials Project"}, {"formula": "Ti", "share_of_atoms": 0.333}], "energy_above_that_mixture_meV_per_atom": 49}, "notes_on_the_results": {"notes": ["No lower state came from starting with parallel or opposed spins."]}, "run_times": {"relaxation_and_ground_state": ["The learned potential PET-MAD, first guess at the structure, which DFT may not use (30 atoms): 13 s on 4 vCPUs (AMD EPYC).", "r²SCAN single point, 11 runs (30 atoms): from 21 s (64 k-points, light settings) to 4.4 min (72 k-points, spin-polarised, light settings) on 4 vCPUs, summing to 14 min.", "r²SCAN single point, 14 runs: from 17 s (30 atoms, 72 k-points, spin-polarised, light settings) to 1.8 min (60 atoms, 36 k-points, spin-polarised, light settings) on 16 vCPUs, summing to 8.8 min.", "r²SCAN relaxation (30 atoms, 72 k-points, 6 steps): 4 s on one H100 GPU.", "r²SCAN relaxation (30 atoms, 160 k-points, 5 steps): 84 s on 4 vCPUs (AMD EPYC 9R45).", "r²SCAN single point with band energies (30 atoms, 80 k-points, bands at 72 k-points): 3 s on one H100 GPU.", "r²SCAN single point with density of states (30 atoms, 32 k-points, 256-point k-mesh for the density of states): 17 s on 16 vCPUs (Intel Xeon Platinum 8488C).", "r²SCAN+SOC single point with density of states (30 atoms, 32 k-points, 256-point k-mesh for the density of states): 5 s on one H100 GPU.", "Together these used 3.4 vCPU-hours and 12 s of an H100."]}}